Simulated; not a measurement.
{"formula": "ZrGeTe4", "space_group": "Cmc2_1", "property": "relaxed structure and ground state", "method": {"name": "HSEsol", "program": "dft", "in_general": "The crystal is relaxed with density functional theory in a plane-wave PAW code, using HSEsol, a hybrid of PBEsol with a quarter of exact exchange at short range, with spin. DFT starts from a learned potential's guess (PET-MAD or PET-OMat) where that lies near the starting structure, and from the starting structure too where the guess goes far. A few collinear magnetic orders are tried wherever a moment survives, and the relaxation keeps the starting symmetry unless such an order lowers it. All this is at 0 K, for perfectly ordered crystals, without zero-point energy, spin–orbit coupling, a Hubbard U or long-range dispersion forces. Here r²SCAN relaxes each crystal first and searches its magnetic orders. HSEsol then relaxes it again on a coarser k-mesh, and its energy is corrected to the usual mesh by the change that r²SCAN shows between the two. In HSE06, where we tested it, that leaves an error of about 2 meV per atom in an insulator, and up to 20 in a metal. Where both functionals give a crystal no moments and a gap of over 0.15 eV, and r²SCAN shows that the coarser mesh displaces its structure, that is corrected in the same way.", "caveats": ["Spin–orbit coupling, which is left out, may narrow this gap. In our tests on 257 tellurides, pooled over methods from PBE and r²SCAN to hybrids and G₀W₀, it took 0.2 eV off the gap in the median, and up to 0.6.", "HSEsol keeps HSE06's screening length, which HSE06's authors chose partly by its agreement with 13 solids' measured band gaps, and this crystal may have been among them."]}, "structure": {"cell": {"a": 3.967, "b": 16.17, "c": 10.923}, "sites": [["Zr", "4a", 0, 0.1533, 0], ["Ge", "4a", 0, 0.2713, 0.19], ["Te", "4a", 0, 0.1218, 0.7259], ["Te", "4a", 0, 0.2222, 0.4239], ["Te", "4a", 0, 0.3975, 0.6868], ["Te", "4a", 0, 0.4795, 0.4699]], "relaxed_in": "HSEsol", "starting_structure": "a measured one from the Crystallography Open Database", "before_relaxation": {"space_group": "Cmc2_1", "cell": {"a": 3.979, "b": 15.93, "c": 10.996}, "sites": [["Zr", "4a", 0, 0.1516, 0], ["Ge", "4a", 0, 0.2722, 0.1904], ["Te", "4a", 0, 0.1187, 0.7267], ["Te", "4a", 0, 0.221, 0.4236], ["Te", "4a", 0, 0.4, 0.6875], ["Te", "4a", 0, 0.4846, 0.4709]]}}, "values": {"volume_Å3_per_atom": 29.19, "density_g_per_cm3": 6.39, "formation_energy_eV_per_atom": -0.632, "band_gap_eV": 0.71, "least_direct_gap_eV": 0.86, "magnetic_order": "none"}, "measured": ["Measured at 150 K: a = 3.979 Å, b = 15.930 Å and c = 10.996 Å (Lee et al., Acta Crystallographica E, 2007; COD 2215468). The relaxed volume is 0.5% larger. In the measured cell, the relaxed fractional coordinates put every atom within 0.09 Å of its measured place."], "notes_on_the_results": {"notes": ["Relaxed ZrGeTe₄: space group Cmc2_1, 12 atoms in the primitive cell, 29.19 Å³ per atom, 6.39 g/cm³", "Neighbours: Zr has 1 Ge at 2.82 Å and 7 Te at 2.94 to 3.04 Å. Ge has 5 Te (2 at 2.66, 1 at 2.68 and 2 at 3.37 Å) and 1 Zr at 2.82 Å [2 more Te at 3.52 Å]. Te1 has 2 Ge at 2.66 Å (96° apart) and 1 Zr at 3.04 Å. Te2 has 1 Ge at 2.68 Å and 2 Zr at 2.95 Å. Te3 has 1 Te at 2.71 Å, 2 Zr at 2.96 Å and 2 Ge at 3.37 Å. Te4 has 1 Te at 2.71 Å and 2 Zr at 2.94 Å. The shortest Zr–Zr distance is 3.97 Å and Ge–Ge 3.97 Å.", "The strongest bonds, judged by their lengths, form layers, and the shortest contact between those is Te–Te at 3.68 Å.", "DFT ends in this structure both from the starting structure and from a learned potential's guess. Those two relaxations were in r²SCAN, from whose result HSEsol went on.", "Formation energy: −0.632 eV per atom, from ω-Zr (space group P6/mmm; HSEsol puts this form 12 meV per atom lower than hcp Zr), Ge (space group Fd-3m) and trigonal Te (space group P3_121).", "Magnetism: no moments.", "r²SCAN had relaxed the crystal to 31.45 Å³ per atom.", "Band gap (HSEsol): 0.71 eV, indirect, from the zone-boundary point k = (0, 1, 0) to the zone-boundary point k = (0, 0, 0.5). The least direct gap is 0.86 eV, at the zone-boundary point k = (0, 1, 0). Spin–orbit coupling, which is left out, may narrow this gap. In our tests on 257 tellurides, pooled over methods from PBE and r²SCAN to hybrids and G₀W₀, it took 0.2 eV off the gap in the median, and up to 0.6. On this structure r²SCAN's gap is 0.48 eV, and its least direct gap is 0.61 eV. Here k is in the reciprocal axes of the conventional cell."]}, "run_times": {"this_calculation": ["r²SCAN single point, 6 runs (12 atoms): from 12 s (24 k-points) to 36 s (160 k-points) on 4 vCPUs, summing to 2.5 min.", "r²SCAN relaxation, 2 runs (12 atoms): 10 s (120 k-points, 2 steps) and 22 s (81 k-points, 8 steps) on 16 vCPUs (AMD EPYC).", "r²SCAN relaxation, 2 runs (12 atoms): 15 s (24 k-points, 4 steps) and 22 s (48 k-points, 6 steps) on 4 vCPUs (AMD EPYC).", "HSEsol relaxation (12 atoms, 24 k-points, 8 steps): 8.1 min on 16 vCPUs (AMD EPYC).", "r²SCAN single point with band energies (12 atoms, 81 k-points, bands at 99 k-points): 17 s on 16 vCPUs (AMD EPYC).", "r²SCAN single point with band energies (12 atoms, 81 k-points, bands at 18 k-points): 24 s on 4 vCPUs (Intel Xeon).", "HSEsol single point with band energies (12 atoms, 81 k-points, bands at 4 k-points): 4.5 min on 16 vCPUs (AMD EPYC).", "Together these used 3.8 vCPU-hours."]}}